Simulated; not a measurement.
{"film": "Rh", "face": "Rh(111)", "precursor": "RhCp(CO)2", "co_reactants": ["N2O"], "abbreviations": {"CpH": "cyclopentadiene, C5H6", "Cp": "cyclopentadienyl, C5H5"}, "about": "A calculated cycle of thermal atomic layer deposition (ALD), in growth on one face of the film itself, so it says nothing of nucleation on another material. Its values are calculated, and use a measurement only where they say so. The precursor and the process may never have been tried, and volatility wasn't calculated. * marks an adsorbed species, (g) a gas and (s) a solid. Formulas show which atoms are joined, and no multiple bonds.", "caveat": "In rev-vdW-DF2's tests of this slab with Cl, CO and an adatom, a finer k-mesh than the energies' moved an energy of adsorption by up to 0.01 eV (0.6%), a wider cell (where the site was the same) by 0.04 eV (2.1%), and more held layers by 0.06 eV (3.0%), where the percentages are of those energies' mean size. The clean slab has no moment in rev-vdW-DF2, but r²SCAN+rVV10 has a magnetic state that is 3 meV an atom lower, which isn't used.", "series": ["Thermal ALD on Rh(111) with N2O, in which the metal's precursor changes", "Thermal ALD on Rh(111) from RhCp(CO)2, in which the co-reactant changes", "Thermal ALD from RhCp(CO)2 and N2O, in which the film or its face changes"], "conditions": "RhCp(CO)2 at 10 Pa for 2 s, then N2O at 100 Pa for 10 s, each followed by 5 s in vacuum.", "method": {"slab": "The slab was cut from the crystal at rev-vdW-DF2's lattice (a = 3.811 Å), and is 6.6 Å thick, with its lowest 50% of atoms held.", "dft": "Plane-wave PAW DFT in our DFT code. Each adsorbed fragment and each step was calculated alone on a slab about 11 to 14 Å wide. Learned potentials proposed poses and paths, and rev-vdW-DF2 gave the structures and the adsorbates' harmonic vibrations. r²SCAN+rVV10, optB88-vdW and RPBE are single points on those. optB88-vdW is close kin to rev-vdW-DF2, so their agreement shows little. RPBE has no dispersion, and can leave a molecule unbound on those structures, which acts as a false barrier to its landing, so its kinetics means little for bulky precursors.", "network": "The steps were listed by rule: the loss of each ligand, the scissions of small fragments, chosen transfers of H and of ligands, and the ways to volatile products. A step outside that list may be faster. A metal complex or silane that any of our cycles doses is taken only in the pose in which it lands, even where a step makes it on the face. Some have a form that is lower by 0.2 to about 2 eV, so such a step can be far too slow. A larger ligand breaks down only by the one or two routes that a rough search with the learned potential PET-MAD found easiest, and takes H in one order. That choice matters: for one Ru precursor, adding other cycles' carbon fragments cut the growth 7 to 600 times, and the precursor's own deposition thousands of times.", "rates": "Harmonic transition-state theory, on the adsorbates' own modes less a saddle's lowest, with those under 50 cm⁻¹ raised to that, and ideal gases with their full entropy. There's no tunnelling, and equivalent paths count once. Diffusion and a molecule's landing in its adsorbed state are assumed to have no barrier. An atom joins or leaves a solid, with no barrier, as a bare adatom. On a flat face a lone one usually lies well above the solid, so the last ligand may leave more easily at a real step or island. A metal atom can also do so with one of the face's O, as at a kink, and in a further run with one halogen. Either can give etching, which may or may not be real. Where DFT's layers of a compound film's own elements, or of Al or Zn, gather into islands, atoms also pass straight between those and the solids, which can speed etching as well as growth, though a step's values are a lone adatom's. Other atoms first have to leave theirs.", "simulation": "Our own mean-field rate equations, with 15 sites a nm² and nothing fitted to measurements, ran from the clean face for up to 100 cycles. Residues can go on building up for thousands, so even a growth that isn't marked as still changing may later fall, or stop. By-products never return, one with a metal, Si or B but no C or H leaves no faster than its vapour pressure in that functional allows (where it isn't also a reactant, and the calculated solids and 100 Pa of O2 can make it up; RPBE's is often many powers of ten above the others', and can give false etching), and the face keeps its structure. In a cycle, residues stay on top and block the face, and a solid that their chemical potentials favour is only noted. The precursor was also run by itself, on the steps that all its cycles on this face share, and once more with its metal's carbides, nitrides, oxides and phosphides free to grow and one atomic layer of the film within reach. Any carbon of its own can also become graphite, with no barrier, in a third such run, and in no other. In those three its own O, and its N except on a nitride, are crowded as its other fragments are. No other solid has a surface of its own, so the model can miss the growth of an oxide that ends a real window. The cycles ended sooner only where they repeated exactly, or were very slow to integrate. Any others are marked as still changing if their deposit varied by over 5% plus 0.005 atoms a nm² in the last 30, unless they swing. A swing's mean can depend on the time steps. Bare foreign adatoms that are under 1e-20 a site name no solid, unless the face also holds islands of them, or bare carbon chains.", "crowding": "A fragment's binding weakens as in DFT's layers of it, or of one with the same two or more atoms other than H, and steeply beyond the densest, which a small cell can make too sharp for a large ligand. Any other, and NH3, is raised by the layer's spreading pressure times its van der Waals footprint, and if it's volatile by at most its binding. Any attraction in DFT's layers is left out, unless single atoms gather into islands. A gas with a calculated vapour pressure counts as volatile above 1e-4 Pa, a sharp switch that can itself start or stop the growth. Only this cycle's own layers lend their curves, so another cycle on this face may crowd the same fragment differently. A molecule that may lie on top of the layer takes almost no room, so one that evaporates slowly can pile up past a layer. A metal complex's saddle is raised as its reactants are, and any other by the mean of its two sides. There are no hydrogen bonds between unlike species, so NH3 and H2O are hindered too much. In 5678 of our rev-vdW-DF2 calculations of a fragment or a saddle in a layer of another, made after this rule was chosen, the mean rise was 0.52 eV, and 0.80 eV by this rule, whose mean error was 0.50 eV (77% of the rises' mean size). 40% of those layers were of O, CO, Cl or F, and 75% on pure metals. A full layer can jam, since a step's products need their whole size in it, which can give a false lack of growth. Growth can be very sensitive to those sizes: making one residue 7% smaller cut one cycle's a hundredfold, and giving fragments that differ only in H their own sizes, in place of one, moved some onsets by over 200 K, in several functionals alike. The model also assumes that H crowds only H, that bare metal atoms crowd only each other, that a co-reactant's own O, N, halogen, Si, B, Al or Zn species crowd only each other (but for O beside a halide or oxide precursor), and that all the rest crowd each other. In DFT's layers those groups do crowd each other. The assumption stands in for a real layer's defects and for reactions on top of it, so the groups' amounts can add up to more than a real face holds. One further run has a single group. Where a layer was calculated in two cells, and its lone fragment binds more strongly in the wider one than in the narrower, that gain counts as part of the crowding here, also for the fragments that take its curve, and so isn't in the printed steps."}, "checks_against_measurements": ["This model missed our pass mark against published processes (70% of each outcome right, and temperatures within 50 K, better than guessing their median and 75% in order). So did an earlier version, whose cases guided its changes. It ran at its own doses, on flat faces, and is fitted to no case, but wasn't built blind to any. Growth counted, self-limited or not, at any temperature that the paper tried, unless one foreign solid stayed favoured. The figures are rev-vdW-DF2's. Its new cases are too few for a pass. Of 6 processes that grew the metal, it grew it in 3, but all of those are just old cases with one more dose. In 6 that grew an oxide or a nitride, it grew no metal, but nothing else either. For 7 precursors, its temperatures of decomposition were a mean 219 K from the published ones (42% of the absolute temperature; +162 K with its sign), or 120 K (23%; +40 K) if their carbon can become graphite, against 85 K for guessing their median. Many of the published ones are only upper bounds, and one is disputed. On the old cases, which are no test of the changes, it grew the metal in 19 of the 24 that did (RPBE in 4, and rev-vdW-DF2 in 2 if every adsorbate crowds every other), and wrongly in 3 of the 11 that didn't. It was off by 78 K (16%; +58 K) in 18 lowest reported temperatures of growth, against 47 K for guessing, and by 267 K (50%; +255 K) in 8 of decomposition, or 126 K (24%; +37 K) with graphite, against 86 K. Temperatures outside 50 to 650 °C count as those ends, and without graphite 9 of the 15 precursors didn't decompose below 650 °C. Most of the processes that grew the metal burn the ligands of Ru, Rh or Ir, and none confirms the model's growth from a chloride, or of a silicide or an aluminide.", "Against the tabulated enthalpies of 26 whole reactions of 12 precursors (halides, carbonyls and RuO₄), for each molecule of precursor, the mean absolute error was 1.57 eV (47% of the mean size) in rev-vdW-DF2, 1.59 (47%) in r²SCAN+rVV10, 1.94 (57%) in optB88-vdW and 1.76 (52%) in RPBE. Every one was too far uphill in every method, so the methods' spread doesn't show this error. VASP repeated three of them in all but RPBE, and was a further 0.05 to 0.36 eV uphill (2% to 13% of the error). In rev-vdW-DF2, 93 differences between them of over 0.3 eV (5.1 on average) were 15% off, and 95% had the right sign. So rev-vdW-DF2 missed our pass mark (0.5 eV and 15%). For 3 that burn two precursors' ligands, the mean absolute error was 5.53 eV (8.9% of the mean size) in rev-vdW-DF2, 4.46 (7.1%) in r²SCAN+rVV10, 5.67 (9.1%) in optB88-vdW and 4.88 (7.8%) in RPBE. So rev-vdW-DF2 missed our pass mark (the same).", "Against 15 barriers of small molecules on Ru, Rh, Ir and NiAl, derived from measurements (three are those of functionals that match molecular beams, one of them RPBE), the mean absolute error was 0.41 eV (46% of the mean size) in rev-vdW-DF2, 0.50 (55%) in r²SCAN+rVV10, 0.35 (39%) in optB88-vdW and 0.16 (18%) in RPBE. On average rev-vdW-DF2 put the 7 from the gas 0.56 eV (77%) too low, the 5 splittings on the surface 0.29 eV (31%) too low and the 3 recombinations 0.28 eV (22%) too high. In rev-vdW-DF2, 29 differences between them of over 0.2 eV (0.87 on average) were 58% off, and 86% had the right sign. So rev-vdW-DF2 missed our pass mark (0.2 eV and 25%, with differences under 50% off and 85% right in sign). RPBE met it. Trends between faces are barely tested. No measured case had a halogen, a precursor or a large ligand, or was on Mo or a silicide.", "Against 9 binding energies of H, O and small molecules on Ru, Rh and Ir, derived from measurements, the mean absolute error was 0.33 eV (29% of the mean size) in rev-vdW-DF2, 0.49 (43%) in r²SCAN+rVV10, 0.33 (29%) in optB88-vdW and 0.29 (25%) in RPBE. In rev-vdW-DF2, all of them were too strong. RPBE's error is mostly that of NH₃ and two alkanes, which it binds too weakly or not at all. In rev-vdW-DF2, 7 differences between them of over 0.2 eV (0.61 on average) were 25% off, and 100% had the right sign. So rev-vdW-DF2 missed our pass mark (0.2 eV and 25%, with differences under 50% off and 85% right in sign). Trends between faces are barely tested. No measured case had a halogen, a precursor or a large ligand, or was on Mo or a compound."], "this_network": {"fragments": 88, "steps": {"with a saddle": 151, "with an estimated top": 4, "left out for want of a value": 1}, "layers": 18, "left_out": ["CH2* + O* → CH* + OH*"]}, "how_steps_are_given": "Each functional's list is the reaction energy and the barrier (electronic, in eV), and log10 of the rate constant per second at 200, 300 and 400 °C. All are for the bare face, and count from reactants that lie apart, so crowding changes them. A rate is the constant times each reactant's coverage, and a landing's is for one site at its dose's pressure. The bonds and the prefactor are rev-vdW-DF2's, and the prefactor goes with the electronic barrier at 300 °C. The lists of fastest steps rank only scissions, chosen transfers and desorption, and not additions or most other reverse steps, which may be faster.", "cycle": {"simulation": "rev-vdW-DF2's at 350 °C", "outcome": "self-limited growth", "its last cycle's balance for each Rh atom, to two figures, without traces but with side reactions, which an endless supply of gas can make huge": "RhCp(CO)2(g) + 8.1 N2O(g) → Rh(s) + 0.28 CpH(g) + 3.6 CO2(g) + 0.089 HCN(g) + 1.9 CO(g) + 0.81 H2(g) + 8 N2(g) + 0.11 NO(g) + 0.8 H2O(g)", "route": "One closed route along that cycle's net flows, for one unit of Rh. Others run beside it, so its net reaction needn't be the balance.", "net": {"reaction": "RhCp(CO)2(g) + 5/2 N2O(g) → Rh(s) + 3/4 CpH(g) + CO2(g) + 9/4 CO(g) + 5/2 N2(g) + 1/4 H2O(g)", "electronic energy, and free energy at 200, 300 and 400 °C with each gas at 1 bar, in eV": {"rev-vdW-DF2": [-4.24, -6.73, -7.2, -7.67], "r²SCAN+rVV10": [-4.38, -6.87, -7.34, -7.81], "optB88-vdW": [-4.57, -7.06, -7.53, -8.0], "RPBE": [-4.47, -6.96, -7.43, -7.9]}, "agreement": "The functionals agree on the sign at 300 °C, where they differ by up to 0.33 eV, or 4% of its mean size.", "by_other_methods": {"about": "Enthalpy at 298 K, partly from measurement. The gases and the solid's free atoms are in each method, in Gaussians, with rev-vdW-DF2's vibrations. The atoms condense by their elements' measured enthalpies of sublimation (CRC Handbook, 2000), and a compound forms from its elements in rev-vdW-DF2. It has no spin–orbit coupling, whose lowering of a heavy atom would put deposition further downhill. No rate or simulation uses it. Against the tabulated enthalpies of 12 reductions of gaseous halides and oxides by H₂, the mean absolute error was 0.46 eV (20% of the mean size) in ωB97M-V, 0.55 (23%) in ωB97M(2) and 0.35 (15%) in CCSD(T). So ωB97M-V missed our pass mark (0.5 eV and 15%). On the 26 reactions by which the slabs' methods were checked, the mean absolute error was 0.72 eV (21% of the mean size) in ωB97M-V, 0.85 (25%) in ωB97M(2) and 0.32 (9.4%) in CCSD(T). On the 3 that burn ligands, the mean absolute error was 1.68 eV (2.7% of the mean size) in ωB97M-V, 1.68 (2.7%) in ωB97M(2) and 0.32 (2.1%) in CCSD(T) (on the 1 that gave a value). No scored case had Rh or Ir.", "enthalpy_at_25_°C_eV": {"CCSD(T)": -6.84, "ωB97M-V": -7.27, "ωB97M(2)": -6.44}}}, "doses": [{"dose": "RhCp(CO)2", "sum": "RhCp(CO)2(g) + 1/4 O* → Rh(s) + 3/4 CpH(g) + 1/4 CCHCHC* + 9/4 CO(g)", "steps": [{"step": "RhCp(CO)2(g) → RhCp(CO)2*", "rev-vdW-DF2": [-3.17, 0.0, 3.7, 3.7, 3.7], "r²SCAN+rVV10": [-3.64, 0.0, 3.7, 3.7, 3.7], "optB88-vdW": [-3.18, 0.0, 3.7, 3.7, 3.7], "RPBE": [-1.42, 0.0, 3.7, 3.7, 3.7]}, {"step": "RhCp(CO)2* → RhCp(CO)* + CO*", "rev-vdW-DF2": [-0.6, 0.05, 12.2, 12.3, 12.4], "r²SCAN+rVV10": [-0.75, 0.04, 12.3, 12.4, 12.5], "optB88-vdW": [-0.46, 0.05, 12.2, 12.3, 12.4], "RPBE": [-0.03, 0.03, 12.4, 12.5, 12.5], "bonds_at_the_saddle": "Rh–C 2.53 Å", "log10_prefactor": 12.8}, {"step": "RhCp(CO)* → Rh(Cp)* + CO*", "rev-vdW-DF2": [0.0, 0.23, 10.4, 11.0, 11.4], "r²SCAN+rVV10": [0.11, 0.31, 9.5, 10.3, 10.8], "optB88-vdW": [-0.04, 0.14, 11.4, 11.8, 12.1], "RPBE": [-0.66, 0.0, 13.0, 13.1, 13.1], "bonds_at_the_saddle": "Rh–C 2.68 Å", "log10_prefactor": 13.0}, {"step": "Rh(Cp)* → Rh* + (Cp)*", "note": "Its top is the highest of several saddles.", "rev-vdW-DF2": [0.07, 0.71, 4.7, 5.9, 6.7], "r²SCAN+rVV10": [0.01, 0.66, 5.2, 6.3, 7.1], "optB88-vdW": [0.13, 0.76, 4.1, 5.4, 6.3], "RPBE": [0.69, 1.3, -1.6, 0.7, 2.3], "bonds_at_the_saddle": "Rh–C 2.08 Å", "log10_prefactor": 12.1}, {"step": "(Cp)* → CHCHCHCHCH*", "times": "1/4", "rev-vdW-DF2": [0.36, 1.14, 1.6, 3.6, 5.0], "r²SCAN+rVV10": [0.31, 1.17, 1.3, 3.3, 4.8], "optB88-vdW": [0.44, 1.2, 0.9, 3.0, 4.5], "RPBE": [0.47, 1.23, 0.6, 2.8, 4.3], "bonds_at_the_saddle": "C–C 1.99 Å", "log10_prefactor": 13.6}, {"step": "CHCHCHCHCH* → CHCHCHCHC* + H*", "times": "1/4", "rev-vdW-DF2": [-0.25, 0.33, 10.6, 11.1, 11.4], "r²SCAN+rVV10": [-0.31, 0.31, 10.8, 11.2, 11.5], "optB88-vdW": [-0.2, 0.38, 10.0, 10.6, 11.0], "RPBE": [-0.22, 0.37, 10.2, 10.7, 11.1], "bonds_at_the_saddle": "C–H 1.57 Å", "log10_prefactor": 13.9}, {"step": "CHCHCHCHC* → CCHCHCHC* + H*", "times": "1/4", "rev-vdW-DF2": [-0.23, 0.39, 10.6, 11.1, 11.6], "r²SCAN+rVV10": [-0.3, 0.35, 11.0, 11.5, 11.9], "optB88-vdW": [-0.21, 0.42, 10.2, 10.8, 11.3], "RPBE": [-0.27, 0.37, 10.8, 11.3, 11.7], "bonds_at_the_saddle": "C–H 1.50 Å", "log10_prefactor": 14.5}, {"step": "CCHCHCHC* + O* → CCHCHCHCO*", "times": "1/4", "rev-vdW-DF2": [0.28, 1.66, -4.6, -1.5, 0.6], "r²SCAN+rVV10": [0.32, 1.81, -6.2, -2.8, -0.5], "optB88-vdW": [0.32, 1.68, -4.8, -1.7, 0.5], "RPBE": [0.29, 1.7, -5.0, -1.9, 0.4], "bonds_at_the_saddle": "C–O 1.89 Å", "log10_prefactor": 13.1}, {"step": "CCHCHCHCO* → CHCHCHC* + CO*", "times": "1/4", "rev-vdW-DF2": [-0.66, 0.7, 6.7, 8.0, 8.8], "r²SCAN+rVV10": [-0.68, 0.77, 6.0, 7.3, 8.3], "optB88-vdW": [-0.6, 0.71, 6.6, 7.9, 8.8], "RPBE": [-0.77, 0.53, 8.6, 9.5, 10.1], "bonds_at_the_saddle": "C–C 1.82 Å", "log10_prefactor": 14.1}, {"step": "CHCHCHC* → CCHCHC* + H*", "times": "1/4", "rev-vdW-DF2": [-0.25, 0.33, 10.8, 11.2, 11.5], "r²SCAN+rVV10": [-0.31, 0.3, 11.0, 11.4, 11.7], "optB88-vdW": [-0.21, 0.38, 10.2, 10.7, 11.1], "RPBE": [-0.23, 0.36, 10.4, 10.9, 11.3], "bonds_at_the_saddle": "C–H 1.57 Å", "log10_prefactor": 14.1}, {"step": "(Cp)* + H* → CpH*", "times": "3/4", "rev-vdW-DF2": [0.63, 0.9, 3.4, 5.1, 6.3], "r²SCAN+rVV10": [0.73, 0.96, 2.8, 4.7, 5.9], "optB88-vdW": [0.55, 0.93, 3.2, 4.9, 6.2], "RPBE": [0.53, 0.89, 3.6, 5.3, 6.4], "bonds_at_the_saddle": "C–H 1.48 Å", "log10_prefactor": 13.1}, {"step": "CpH* → CpH(g)", "times": "3/4", "rev-vdW-DF2": [2.29, 2.29, -6.0, -1.8, 1.1], "r²SCAN+rVV10": [2.66, 2.66, -9.9, -5.1, -1.7], "optB88-vdW": [2.19, 2.19, -4.9, -1.0, 1.8], "RPBE": [0.8, 0.8, 9.9, 11.3, 12.2], "log10_prefactor": 18.3}, {"step": "CO* → CO(g)", "times": "9/4", "rev-vdW-DF2": [2.1, 2.1, -5.7, -1.9, 0.7], "r²SCAN+rVV10": [2.3, 2.3, -7.8, -3.7, -0.8], "optB88-vdW": [2.0, 2.0, -4.6, -1.0, 1.5], "RPBE": [1.58, 1.58, -0.2, 2.7, 4.6], "log10_prefactor": 16.6}, {"step": "Rh* → Rh(s)", "reaction_energy_eV": {"rev-vdW-DF2": -1.55, "r²SCAN+rVV10": -1.62, "optB88-vdW": -1.47, "RPBE": -1.36}}]}, {"dose": "N2O", "sum": "1/4 CCHCHC* + 5/2 N2O(g) → CO2(g) + 5/2 N2(g) + 1/4 H2O(g) + 1/4 O*", "steps": [{"step": "N2O(g) → N2O*", "times": "5/2", "rev-vdW-DF2": [-0.6, 0.0, 5.1, 5.0, 5.0], "r²SCAN+rVV10": [-0.79, 0.0, 5.1, 5.0, 5.0], "optB88-vdW": [-0.57, 0.0, 5.1, 5.0, 5.0], "RPBE": [0.22, 0.22, -0.8, -0.3, 0.1]}, {"step": "N2O* → N2* + O*", "times": "5/2", "rev-vdW-DF2": [-2.52, 0.21, 11.7, 12.1, 12.3], "r²SCAN+rVV10": [-2.7, 0.24, 11.3, 11.8, 12.1], "optB88-vdW": [-2.65, 0.1, 12.8, 13.0, 13.1], "RPBE": [-2.58, 0.17, 12.1, 12.4, 12.6], "bonds_at_the_saddle": "N–O 1.54 Å", "log10_prefactor": 13.9}, {"step": "N2* → N2(g)", "times": "5/2", "rev-vdW-DF2": [0.64, 0.64, 9.1, 10.1, 10.8], "r²SCAN+rVV10": [0.76, 0.76, 7.8, 9.0, 9.9], "optB88-vdW": [0.63, 0.63, 9.2, 10.2, 10.9], "RPBE": [0.21, 0.21, 13.0, 13.1, 13.1], "log10_prefactor": 15.7}, {"step": "CCHCHC* + O* → CCHCHCO*", "times": "1/4", "rev-vdW-DF2": [0.0, 1.73, -4.7, -1.5, 0.8], "r²SCAN+rVV10": [0.07, 1.94, -6.9, -3.3, -0.8], "optB88-vdW": [-0.02, 1.65, -3.8, -0.8, 1.4], "RPBE": [-0.1, 1.61, -3.4, -0.4, 1.7], "bonds_at_the_saddle": "C–O 1.89 Å", "log10_prefactor": 13.8}, {"step": "CCHCHCO* → CHCHC* + CO*", "times": "1/4", "rev-vdW-DF2": [-0.43, 0.87, 4.9, 6.5, 7.6], "r²SCAN+rVV10": [-0.47, 0.92, 4.3, 6.0, 7.2], "optB88-vdW": [-0.42, 0.87, 4.9, 6.5, 7.6], "RPBE": [-0.56, 0.68, 6.9, 8.1, 9.0], "bonds_at_the_saddle": "C–C 1.80 Å", "log10_prefactor": 14.1}, {"step": "CHCHC* → CCHC* + H*", "times": "1/4", "rev-vdW-DF2": [0.23, 0.75, 6.4, 7.6, 8.4], "r²SCAN+rVV10": [0.19, 0.75, 6.4, 7.6, 8.4], "optB88-vdW": [0.32, 0.84, 5.5, 6.8, 7.8], "RPBE": [0.29, 0.81, 5.8, 7.1, 8.0], "bonds_at_the_saddle": "C–H 1.63 Å", "log10_prefactor": 14.2}, {"step": "CCHC* → CHC* + C*", "times": "1/4", "rev-vdW-DF2": [-0.02, 1.13, 2.1, 4.2, 5.6], "r²SCAN+rVV10": [-0.18, 1.13, 2.2, 4.2, 5.6], "optB88-vdW": [0.04, 1.13, 2.2, 4.2, 5.6], "RPBE": [0.07, 1.18, 1.6, 3.7, 5.2], "bonds_at_the_saddle": "C–C 2.15 Å", "log10_prefactor": 14.1}, {"step": "CHC* → CH* + C*", "times": "1/4", "rev-vdW-DF2": [-0.45, 0.87, 3.6, 5.2, 6.3], "r²SCAN+rVV10": [-0.57, 0.85, 3.9, 5.4, 6.5], "optB88-vdW": [-0.45, 0.86, 3.7, 5.2, 6.3], "RPBE": [-0.42, 0.87, 3.6, 5.1, 6.3], "bonds_at_the_saddle": "C–C 2.29 Å", "log10_prefactor": 12.8}, {"step": "CH* → C* + H*", "times": "1/4", "rev-vdW-DF2": [0.28, 1.03, 3.5, 5.2, 6.4], "r²SCAN+rVV10": [0.17, 0.98, 3.9, 5.6, 6.8], "optB88-vdW": [0.35, 1.09, 2.8, 4.6, 5.9], "RPBE": [0.37, 1.1, 2.7, 4.5, 5.9], "bonds_at_the_saddle": "C–H 1.61 Å", "log10_prefactor": 14.2}, {"step": "C* + O* → CO*", "times": "3/4", "rev-vdW-DF2": [-0.96, 1.84, -6.1, -2.7, -0.3], "r²SCAN+rVV10": [-0.79, 2.03, -8.2, -4.4, -1.8], "optB88-vdW": [-1.0, 1.84, -6.1, -2.7, -0.3], "RPBE": [-1.24, 1.8, -5.7, -2.4, 0.0], "bonds_at_the_saddle": "C–O 1.86 Å", "log10_prefactor": 13.5}, {"step": "CO* + O* → CO2*", "rev-vdW-DF2": [0.95, 1.43, -2.1, 0.6, 2.5], "r²SCAN+rVV10": [1.12, 1.54, -3.2, -0.3, 1.7], "optB88-vdW": [0.86, 1.39, -1.6, 1.0, 2.9], "RPBE": [0.38, 1.36, -1.2, 1.3, 3.1], "bonds_at_the_saddle": "O–C 1.78 Å", "log10_prefactor": 13.2}, {"step": "CO2* → CO2(g)", "rev-vdW-DF2": [0.17, 0.17, 12.3, 12.4, 12.5], "r²SCAN+rVV10": [0.27, 0.27, 11.3, 11.6, 11.8], "optB88-vdW": [0.23, 0.23, 11.7, 11.9, 12.1], "RPBE": [-0.11, 0.0, 13.0, 13.1, 13.1], "log10_prefactor": 14.0}, {"step": "H* + O* → OH*", "times": "1/2", "rev-vdW-DF2": [0.29, 1.29, 0.6, 2.9, 4.5], "r²SCAN+rVV10": [0.29, 1.4, -0.6, 1.9, 3.7], "optB88-vdW": [0.25, 1.3, 0.4, 2.8, 4.4], "RPBE": [0.3, 1.27, 0.8, 3.1, 4.7], "bonds_at_the_saddle": "O–H 1.36 Å", "log10_prefactor": 14.2}, {"step": "2 OH* → H2O* + O*", "times": "1/4", "rev-vdW-DF2": [-0.26, 0.11, 12.1, 12.2, 12.2], "r²SCAN+rVV10": [-0.11, 0.26, 10.5, 10.9, 11.1], "optB88-vdW": [-0.26, 0.11, 12.1, 12.2, 12.2], "RPBE": [-0.53, 0.0, 13.0, 13.1, 13.1], "bonds_at_the_saddle": "O–H 1.32 Å, H–O 1.14 Å", "log10_prefactor": 13.2}, {"step": "H2O* → H2O(g)", "times": "1/4", "rev-vdW-DF2": [0.5, 0.5, 10.1, 10.8, 11.3], "r²SCAN+rVV10": [0.64, 0.64, 8.6, 9.6, 10.2], "optB88-vdW": [0.51, 0.51, 10.0, 10.7, 11.2], "RPBE": [0.08, 0.08, 13.0, 13.1, 13.1], "log10_prefactor": 15.2}]}]}, "competing_reactions": {"fastest_steps_of_each_reactant_and_ligand": {"RhCp(CO)2*": [{"step": "RhCp(CO)2* → RhCp(CO)* + CO*", "values": "as above"}, {"step": "RhCp(CO)2* → Rh(cyclo[CCHCHCHCH])(CO)2* + H*", "rev-vdW-DF2": [-0.88, 0.53, 8.7, 9.4, 9.8], "r²SCAN+rVV10": [-1.12, 0.44, 9.7, 10.2, 10.5], "optB88-vdW": [-0.66, 0.75, 6.4, 7.4, 8.2], "RPBE": [-0.12, 1.17, 2.0, 3.8, 5.1], "bonds_at_the_saddle": "C–H 1.58 Å", "log10_prefactor": 14.0}, {"step": "RhCp(CO)2* → Rh(CO)2* + (Cp)*", "note": "Its top is the highest of several saddles.", "rev-vdW-DF2": [-0.84, 0.44, 8.4, 9.1, 9.6], "r²SCAN+rVV10": [-1.05, 0.42, 8.6, 9.3, 9.8], "optB88-vdW": [-0.68, 0.44, 8.4, 9.2, 9.7], "RPBE": [-0.24, 0.63, 6.4, 7.5, 8.2], "bonds_at_the_saddle": "Rh–C 2.20 Å", "log10_prefactor": 13.0}, {"step": "RhCp(CO)2* → RhCp(CO)2(g)", "rev-vdW-DF2": [3.17, 3.17, -15.2, -9.4, -5.4], "r²SCAN+rVV10": [3.64, 3.64, -20.1, -13.5, -8.9], "optB88-vdW": [3.18, 3.18, -15.2, -9.4, -5.4], "RPBE": [1.42, 1.42, 3.6, 6.1, 7.8], "log10_prefactor": 18.5}], "N2O*": [{"step": "N2O* → N2* + O*", "values": "as above"}, {"step": "N2O* → N2O(g)", "rev-vdW-DF2": [0.6, 0.6, 10.1, 11.2, 11.9], "r²SCAN+rVV10": [0.79, 0.79, 8.1, 9.5, 10.5], "optB88-vdW": [0.57, 0.57, 10.4, 11.4, 12.1], "RPBE": [-0.22, 0.0, 13.0, 13.1, 13.1], "log10_prefactor": 16.5}, {"step": "N2O* → NO* + N*", "rev-vdW-DF2": [-1.91, 0.2, 10.8, 11.1, 11.3], "r²SCAN+rVV10": [-2.05, 0.16, 11.2, 11.4, 11.6], "optB88-vdW": [-1.86, 0.19, 10.8, 11.1, 11.3], "RPBE": [-1.74, 0.37, 8.9, 9.6, 10.0], "bonds_at_the_saddle": "N–N 1.62 Å", "log10_prefactor": 12.8}], "(Cp)*": [{"step": "(Cp)* → cyclo[CCHCHCHCH]* + H*", "rev-vdW-DF2": [0.69, 1.13, 2.8, 4.7, 6.0], "r²SCAN+rVV10": [0.66, 1.16, 2.6, 4.5, 5.9], "optB88-vdW": [0.74, 1.19, 2.3, 4.2, 5.6], "RPBE": [0.74, 1.19, 2.3, 4.2, 5.6], "bonds_at_the_saddle": "C–H 1.71 Å", "log10_prefactor": 14.7}, {"step": "(Cp)* → CHCHCHCHCH*", "values": "as above"}, {"step": "(Cp)* + O* → cyclo[CCHCHCHCH]* + OH*", "rev-vdW-DF2": [0.98, 1.73, -3.6, -0.7, 1.5], "r²SCAN+rVV10": [0.95, 1.82, -4.6, -1.4, 0.8], "optB88-vdW": [1.0, 1.76, -4.0, -0.9, 1.2], "RPBE": [1.04, 1.77, -4.0, -1.0, 1.2], "bonds_at_the_saddle": "C–H 1.57 Å, H–O 1.13 Å", "log10_prefactor": 14.6}], "CO*": [{"step": "CO* → CO(g)", "values": "as above"}, {"step": "CO* → C* + O*", "rev-vdW-DF2": [0.96, 2.8, -16.9, -11.8, -8.2], "r²SCAN+rVV10": [0.79, 2.83, -17.2, -12.1, -8.4], "optB88-vdW": [1.0, 2.84, -17.4, -12.2, -8.5], "RPBE": [1.24, 3.04, -19.5, -13.9, -10.0], "bonds_at_the_saddle": "C–O 1.86 Å", "log10_prefactor": 12.8}]}, "the_precursor_alone": {"about": "One dose and purge of the precursor on the clean face at 400 °C, in rev-vdW-DF2's simulation.", "gases_given_off_less_taken_up_per_nm2": {"CO(g)": 8.8, "RhCp(CO)2(g)": -4.4, "H2(g)": 3.8, "CpH(g)": 0.42, "C2H2(g)": 0.018}, "left_on_each_nm2": {"CCHCHCHC*": 3.7, "CCHCHC*": 0.29}, "one_of_its_routes": "RhCp(CO)2(g) → Rh(s) + CCHCHCHC* + 2 CO(g) + H2(g)", "steps": [{"step": "RhCp(CO)2(g) → RhCp(CO)2*", "values": "as above"}, {"step": "RhCp(CO)2* → RhCp(CO)* + CO*", "values": "as above"}, {"step": "RhCp(CO)* → Rh(Cp)* + CO*", "values": "as above"}, {"step": "Rh(Cp)* → Rh* + (Cp)*", "values": "as above"}, {"step": "(Cp)* → cyclo[CCHCHCHCH]* + H*", "values": "as above"}, {"step": "cyclo[CCHCHCHCH]* → CHCHCHCHC*", "rev-vdW-DF2": [-0.57, 0.85, 4.3, 5.8, 6.9], "r²SCAN+rVV10": [-0.67, 0.87, 4.1, 5.6, 6.7], "optB88-vdW": [-0.51, 0.9, 3.8, 5.4, 6.5], "RPBE": [-0.5, 0.89, 3.9, 5.4, 6.6], "bonds_at_the_saddle": "C–C 1.98 Å", "log10_prefactor": 13.3}, {"step": "CHCHCHCHC* → CCHCHCHC* + H*", "values": "as above"}, {"step": "CO* → CO(g)", "times": "2", "values": "as above"}, {"step": "2 H* → H2*, with no saddle by assumption", "note": "Many starts of H2* fell apart as they relaxed on the learned potential PET-MAD, so the simulation lets it split and rejoin with no saddle, beside any path that has one. DFT didn't test that.", "reaction_energy_eV": {"rev-vdW-DF2": 0.57, "r²SCAN+rVV10": 0.62, "optB88-vdW": 0.53, "RPBE": 0.53}}, {"step": "H2* → H2(g)", "rev-vdW-DF2": [0.47, 0.47, 9.4, 10.2, 10.7], "r²SCAN+rVV10": [0.65, 0.65, 7.4, 8.6, 9.3], "optB88-vdW": [0.39, 0.39, 10.3, 10.9, 11.3], "RPBE": [0.22, 0.22, 12.0, 12.3, 12.6], "log10_prefactor": 14.3}, {"step": "Rh* → Rh(s)", "values": "as above"}]}, "by_thermodynamics": {"about": "Each reactant's most favourable overall reaction by itself or with the film, whatever its rate, among the calculated solids and this network's gases, by rev-vdW-DF2's free energy at 300 °C.", "RhCp(CO)2": {"reaction": "RhCp(CO)2(g) → Rh(s) + 19/4 C(s) + CO2(g) + 5/4 CH4(g)", "electronic energy, and free energy at 200, 300 and 400 °C with each gas at 1 bar, in eV": {"rev-vdW-DF2": [-3.49, -3.92, -4.01, -4.08], "r²SCAN+rVV10": [-3.61, -4.04, -4.12, -4.2], "optB88-vdW": [-3.52, -3.95, -4.04, -4.11], "RPBE": [-2.49, -2.91, -3.0, -3.07]}, "agreement": "The functionals agree on the sign at 300 °C, where they differ by up to 1.12 eV, or 30% of its mean size."}, "N2O": {"reaction": "1/2 Rh(s) + N2O(g) → 1/2 RhO2(s) + N2(g)", "electronic energy, and free energy at 200, 300 and 400 °C with each gas at 1 bar, in eV": {"rev-vdW-DF2": [-1.69, -1.63, -1.61, -1.59], "r²SCAN+rVV10": [-1.93, -1.86, -1.84, -1.83], "optB88-vdW": [-1.89, -1.82, -1.8, -1.79], "RPBE": [-1.31, -1.25, -1.23, -1.21]}, "agreement": "The functionals agree on the sign at 300 °C, where they differ by up to 0.61 eV, or 38% of its mean size."}}, "decomposition_in_the_gas": {"method": "Single points in Gaussian bases in our DFT code, on PBE0-D3(BJ) structures, for the single steps that a search with the learned potential OrbMol-v2 found likeliest. Saddles have transition-state theory's rates, and bonds that break without one a ceiling, from rejoining at every collision. The rates are for 10 Pa of the vapour in 100 Pa of N2, and are forward ones alone, so less is lost where the products rejoin. Surfaces, chains and routes of several steps aren't counted, and can be far faster. Against 5 measured rates of silanes' and aluminium alkyls' eliminations at high pressure, the rates were off by a mean factor of 18.1 in ωB97M-V, 19.8 in PBE0-D3(BJ) and 86.0 in r²SCAN-D4. As free-energy barriers, in ωB97M-V, 8 differences between them of over 0.2 eV (0.68 on average) were 29% off, and 100% had the right sign. So ωB97M-V missed our pass mark (tenfold, with differences under 50% off and 85% right in sign). No transition metal's rate was checked, nor the slowing at low pressure. These rates aren't in the simulation.", "RhCp(CO)2": {"fastest_at_400_°C": "RhCp(CO)2 → RhCp(CO) + CO", "log10 of a ceiling on the calculated channels' forward rate per second at 200, 300 and 400 °C": {"ωB97M-V": [-5.1, -1.1, 1.8], "PBE0-D3(BJ)": [-8.3, -3.7, -0.5], "r²SCAN-D4": [-9.8, -5.0, -1.6], "ωB97M(2)": [-7.9, -3.4, -0.2], "CCSD(T)": [-7.0, -2.6, 0.5]}}, "N2O": {"fastest_at_400_°C": "N2O → N2 + O", "doubts": ["Some of these results are doubtful; see the notes after them."], "log10 of a ceiling on the calculated channels' forward rate per second at 200, 300 and 400 °C": {"ωB97M-V": [-8.2, -5.2, -3.2], "PBE0-D3(BJ)": [-12.3, -8.5, -5.9], "r²SCAN-D4": [-14.2, -10.2, -7.3], "ωB97M(2)": [-8.5, -5.5, -3.4], "CCSD(T)": [-7.4, -4.6, -2.6]}, "notes_on_the_results": {"doubts": ["The fastest channel, N2O → N2 + O, needs a change of spin, so its real rate may be lower by many powers of ten."]}}}}, "simulated_growth": {"about": "Simulated every 25 °C. Growth is the metal's atoms a nm² in the last cycle, and counts from 0.15. It's unlimited, as in chemical vapour deposition, if it's over 30 or if a dose of the precursor by itself still deposits over a quarter as much after 200 to 1,900 s of it, on the shared steps, which lack any traps or routes that this cycle's add. That deposit may then still be changing, by tenfold or more. What one reactant deposits otherwise is named at about that share, and etching is a net loss of the metal. Such rates assume an endless supply of gas. Self-limited growth needn't be saturated, since the cycle may clear the residues that stop a reactant by itself. A window is where growth is self-limited, the metal's share of the deposit is within 9 at.% of the film's, the precursor doesn't go on depositing with its residues, and no foreign solid is named. One is named only if it's favoured at the end of every dose (in unlimited growth, of the precursor's), among the elements and the incomplete set of compounds, nearly all binary, that were calculated. The face also has to hold over one atom a nm² of each of its foreign elements, even if only in whole ligands, so a solid may be favoured within a window too. Of several, the one that gains most for each of its atoms is named, though another may be more stable. Where the cycles swing, and no solid passes that test in all of them, one that passes it in over half of them is named. Wherever growth passed those tests as self-limited, up to five cycles were also run with the precursor's dose 100 times as long, and likewise with that of any co-reactant with Al or Zn. The precursor's part of a deposit is its metal, and that co-reactant's is all the rest. Unless that part was then under 4.5 atoms a nm², or under 7.5 times the usual growth, whole runs followed with the dose 10 and 100 times as long, and one that swings gives its mean. A rise from one length to the next is steep if each usual dose's length adds over 0.15 atoms a nm², and over a quarter of the usual growth. Growth doesn't count as self-limited where that part passes 45 atoms a nm² (80 for the precursor on a metal, with a co-reactant of Si or B, or with one of Al or Zn where the precursor alone deposits under 0.15) with or after a steep rise, even if it then levels off. Where the hundredfold dose gave under 45, but over 13.5 and over 22.5 times the usual growth, a dose 1,000 times as long was run too, which counts only if its own rise is steep. All those runs start from the clean face, which a longer dose can poison sooner, so a rise can be missed. The amounts are given up to 400 °C, and not for the further runs. All four functionals put every checked deposition from a halide, a carbonyl or RuO4 too far uphill, by about half of its enthalpy's mean size, so a lack of growth, or etching, may be false even where they agree.", "doubt": "The precursor's carbon has no sink in the model's main runs, so any that stays shuts the face, and limits the growth by assumption. A lack of deposition by the precursor alone, or a window's upper end, is therefore no sign that it's stable. In the other limit, if its carbon can also become graphite with no barrier, which may be too easy, the precursor alone first goes on depositing at 400 °C in rev-vdW-DF2. Only bare C atoms and chains become graphite, so any other fragments can jam the face, and delay that by over 100 K. Whether rev-vdW-DF2 has a window rests on which adsorbates are assumed to crowd each other.", "rev-vdW-DF2": {"outcomes": {"50 to 175 °C": "no growth of Rh, with solid C favoured", "200 to 250 °C": "self-limited growth, with solid C favoured", "275 to 650 °C": "self-limited growth"}, "°C": [100, 150, 200, 250, 300, 350, 400], "Rh in a cycle": [0.009, 0, 0.55, 4.4, 7.8, 5.9, 4.7], "Rh from the precursor alone, with no sink for its carbon": [0.02, 0, 0, 0, 0, 0, 0], "Rh from the precursor alone, if its residues can form solids, and its carbon graphite, with no barrier": [0.02, 0, 0, 0, 0, 0.008, 0.45], "still_changing_in_the_last_cycle": "75 to 100 and 200 to 250 °C", "earlier_cycles_that_did_grow_where_the_last_doesn't,_if_ten_or_more": {"100 °C": 35, "125 °C": 17}, "C left in broken ligands by its first dose": [4.9, 9.7, 20, 20, 20, 20, 20], "at_175_°C_where_the_cycles_give_no_growth": {"left_on_each_nm2": {"O*": 6.6, "CCHCHC*": 3.9, "NO*": 0.62, "N*": 0.6}, "most_limiting_step": "CCHCHC* + O* → CCHCHCO*, in the dose and purge of N2O. Its barrier on the bare face is 1.73 eV. Made ten times faster both ways, it raises the growth a few cycles later from 0.14 to 0.82, the most of 29 tried that pile up no residue. Over the last 20 of 200 more cycles the mean growth is 0.4 with that haste, and 0.13 without."}}, "r²SCAN+rVV10": {"outcomes": {"50 to 225 °C": "no growth of Rh, with solid C favoured", "250 to 300 °C": "self-limited growth, with solid C favoured", "325 to 650 °C": "self-limited growth"}, "°C": [100, 150, 200, 250, 300, 350, 400], "Rh in a cycle": [0.054, 0, 0.028, 0.62, 7.4, 8.3, 6.3], "Rh from the precursor alone, with no sink for its carbon": [0, 0.028, 0, 0, 0, 0, 0], "Rh from the precursor alone, if its residues can form solids, and its carbon graphite, with no barrier": [0, 0.028, 0, 0, 0, 0, 0.37], "still_changing_in_the_last_cycle": "100 °C", "earlier_cycles_that_did_grow_where_the_last_doesn't,_if_ten_or_more": {"125 °C": 10}, "C left in broken ligands by its first dose": [4.1, 7.7, 10, 20, 20, 20, 20], "at_225_°C_where_the_cycles_give_no_growth": {"left_on_each_nm2": {"O*": 7.0, "CCHCHC*": 3.8, "NO*": 0.54, "N*": 0.44}, "most_limiting_step": "CCHCHC* + O* → CCHCHCO*, in the dose and purge of N2O. Its barrier on the bare face is 1.94 eV. Made ten times faster both ways, it raises the growth a few cycles later from 0.13 to 0.74, the most of 30 tried that pile up no residue. Over the last 20 of 200 more cycles the mean growth is 0.58 with that haste, and 0.13 without."}}, "optB88-vdW": {"outcomes": {"50 to 125 °C": "no growth of Rh, with solid C favoured", "150 to 225 °C": "self-limited growth, with solid C favoured", "250 to 650 °C": "self-limited growth"}, "°C": [100, 150, 200, 250, 300, 350, 400], "Rh in a cycle": [0, 0.41, 5.8, 8.9, 7.2, 6.0, 4.9], "Rh from the precursor alone, with no sink for its carbon": [0.024, 0, 0, 0, 0, 0, 0], "Rh from the precursor alone, if its residues can form solids, and its carbon graphite, with no barrier": [0.024, 0, 0, 0, 0, 0.0084, 0.31], "still_changing_in_the_last_cycle": "50 and 125 °C", "earlier_cycles_that_did_grow_where_the_last_doesn't,_if_ten_or_more": {"50 °C": 17, "75 °C": 24, "100 °C": 11}, "C left in broken ligands by its first dose": [1.4, 14, 20, 20, 20, 20, 20], "at_125_°C_where_the_cycles_give_no_growth": {"left_on_each_nm2": {"O*": 8.0, "CCHC*": 4.6, "CCHCHC*": 0.61, "CHCHC*": 0.064}, "most_limiting_step": "None was confirmed. Making CCHCHC* + O* → CCHCHCO* ten times faster both ways raises the growth a few cycles later from 0.0032 to 0.22, the most of 22 tried that pile up no residue, but that gain fades. Over the last 20 of 200 more cycles the mean growth is 1.2e-07 with that haste, and 1.1e-05 without. No other step was followed so long."}}, "RPBE": {"outcomes": {"50 °C": "no growth of Rh", "75 to 250 °C": "no growth of Rh, with solid C favoured", "275 to 375 °C": "self-limited growth, with solid C favoured", "400 to 650 °C": "self-limited growth"}, "°C": [100, 150, 200, 250, 300, 350, 400], "Rh in a cycle": [0, 0, 0.013, 0.12, 0.61, 1.9, 3.6], "Rh from the precursor alone, with no sink for its carbon": [0.016, 0.0086, 0, 0, 0, 0, 0], "Rh from the precursor alone, if its residues can form solids, and its carbon graphite, with no barrier": [0.016, 0.0086, 0, 0, 0.029, 0.75, 3.8], "C left in broken ligands by its first dose": [1.0, 8.2, 11, 13, 13, 13, 13], "at_250_°C_where_the_cycles_give_no_growth": {"left_on_each_nm2": {"O*": 3.1, "CCHCHC*": 2.8, "CCHCHCHC*": 0.76, "C*": 0.22}, "most_limiting_step": "N2O* → N2* + O*, in the dose and purge of N2O. Its barrier on the bare face is 0.17 eV. Made ten times faster both ways, it raises the growth a few cycles later from 0.12 to 0.29, the most of 22 tried that pile up no residue. Over the last 20 of 200 more cycles the mean growth is 0.29 with that haste, and 0.12 without."}}, "rev-vdW-DF2, if every adsorbate crowds every other": {"50 °C": "no growth of Rh", "75 to 275 °C": "no growth of Rh, with solid C favoured", "300 to 500 °C": "self-limited growth, with solid C favoured", "525 to 650 °C": "self-limited growth"}}, "one_simulated_cycle": {"about": "Cycle 5 of rev-vdW-DF2's simulation at 350 °C, on each nm². Only the largest amounts are given.", "doses": [{"dose": "RhCp(CO)2", "gases_given_off_less_taken_up": {"CO(g)": 11, "RhCp(CO)2(g)": -5.9, "CO2(g)": 4.5, "H2(g)": 4.4, "CpH(g)": 1.7, "H2O(g)": 0.45, "HCN(g)": 0.36}, "left_after_its_purge": {"CCHCHC*": 3.2, "CCHCHCHC*": 1.0, "O*": 0.12}}, {"dose": "N2O", "gases_given_off_less_taken_up": {"N2O(g)": -48, "N2(g)": 47, "CO2(g)": 17, "H2O(g)": 4.3, "NO(g)": 0.65, "H2(g)": 0.38, "CO(g)": 0.29}, "left_after_its_purge": {"O*": 8.3, "CN*": 0.36}}]}, "simulated_window_up_to_400_°C": {"rev-vdW-DF2": "275 to 400 °C", "r²SCAN+rVV10": "325 to 400 °C", "optB88-vdW": "250 to 400 °C", "RPBE": "400 °C", "agreement": "All have one, and share 400 °C.", "rev-vdW-DF2, if every adsorbate crowds every other": "none", "rev-vdW-DF2, if the steps whose tops weren't found have no barrier": "275 to 400 °C", "what the precursor's own deposition leaves of each window if its carbon can also become graphite with no barrier": {"rev-vdW-DF2": "275 to 400 °C", "r²SCAN+rVV10": "325 to 400 °C", "optB88-vdW": "250 to 400 °C", "RPBE": "none"}, "caveat": "Within rev-vdW-DF2's window, a long dose of the precursor by itself favours solid C. It might go on decomposing on that solid, which the model can't show, so a real window may end far lower.", "solids_within_a_cycle": "At 350 °C rev-vdW-DF2 favours solid C after RhCp(CO)2, by 0.85 eV an atom; and RhO2 after N2O, by 0.07 eV an atom. The model keeps such atoms on top, for another dose to remove, so a real film may be less pure, or that solid.", "self-limited growth, without the window's other conditions": {"rev-vdW-DF2": "200 to 400 °C", "r²SCAN+rVV10": "250 to 400 °C", "optB88-vdW": "150 to 400 °C", "RPBE": "275 to 400 °C"}}}